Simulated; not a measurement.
{"formula": "FeSn2", "space_group": "I4/mcm", "property": "phonon-limited electrical resistivity", "method": {"name": "Harmonic phonons and their coupling to each spin's electrons by linear response in PBEsol, without spin–orbit coupling, and then the Boltzmann equation with the spins held in the ground state's order, whose result our own script scales to the converged plasma energies", "program": "dft", "known_error": "It leaves out magnons and disorder of the spins, and in our tests it gave 0.24 to 0.79 times the measured resistivities of seven magnets that are ordered at 300 K, and Fe's current a polarisation of 21%, against 77% measured in a film (arXiv:2412.20531)."}, "notes": ["The mesh of phonons stands for a supercell 13 Å wide.", "The resistivity that is given without an axis is the inverse of the conductivity's mean over directions, any mean free path is a mean too, and each plasma energy a root mean square.", "Magnons and disorder of the spins are left out. They add to the resistivity and mix the two spins' currents, the more so the nearer the ordering temperature is, which isn't calculated here.", "A magnet's phonons are interpolated plainly, with no correction from the mesh for the Fermi surface, which can put λ a fifth or more off.", "These numbers are for spins that are held in order, which can itself make directions differ. If the real crystal orders only below 300 K, or not at all, then at 300 K its current isn't polarised, and any disordered moments may scatter more than the phonons do.", "It's in PBEsol since the DFT code's linear response in r²SCAN doesn't take magnets.", "The remaining notes are on the crystal's structure and ground state.", "r²SCAN puts the magnetic metals Cr, Fe and Co too low in energy beside many of their compounds, so one that has been made can seem unstable, most of all where that element is among its competing phases. r²SCAN puts grey tin, the reference for Sn, about 0.1 eV per atom too far below white tin, the metal (against the real difference in Mehl et al., arXiv:2010.07168). So a metal's formation energy can be about 0.1 eV too high for each Sn atom, as our fit to measured intermetallics also finds, with a wide scatter. That changes its energy above the hull only where elemental Sn is a competing phase.", "r²SCAN can give a metal moments that are too large, or that the real one lacks, and can choose the wrong order."], "caution": "Some of these results are doubtful; see the notes after them.", "values": {"resistivity_300K_microohm_cm": 35, "resistivity_by_axis_300K_microohm_cm": {"a": 32, "c": 42}, "current_weighted_mean_free_path_300K_nm": 19, "size_of_the_currents_spin_polarisation_percent": 0, "carriers_by_spin": {"each": {"plasma_energy_eV": 1.5, "states_at_fermi_level_per_eV_per_atom": 0.12, "electron_phonon_coupling_lambda": 0.18, "transport_electron_phonon_coupling": 0.14}}}, "structure": {"cell": {"a": 6.589, "c": 5.311}, "sites": [["Fe", "4a", 0, 0, 0.25], ["Sn", "8h", 0.1611, 0.6611, 0]], "relaxed_in": "r²SCAN", "starting_structure": "a measured one from the Crystallography Open Database"}, "measured": ["The measured Néel temperature is 384 K, by neutron diffraction, on a powder (Iyengar et al., Journal of the Physical Society of Japan, 1962)."], "ground_state": {"method": "r²SCAN", "program": "dft", "energy_above_hull_meV_per_atom": 124, "magnetic_order": "antiferromagnetic"}, "notes_on_the_results": {"notes": ["The values aren't for the structure given, but for the one to which it relaxes again in PBEsol, where its volume is 5.6% smaller. The moments within its atoms' spheres are 31% below the ground state's.", "The two spins conduct alike along every direction, so the current isn't polarised.", "Any mean free path isn't scaled to the converged plasma energies, and its convergence wasn't checked. With an eighth of the points on the mesh for the Fermi surface, the resistivity differs by up to 7%. For any spin that carries much of the current, the full mesh's density of states is within 3% of the converged one. The phonons' own mesh wasn't refined. At q = (0.5, 0, 0) and q = (0.5, 0, 0.5) in the reciprocal axes of the cell that is given, where a distortion would double the magnetic cell, the phonons are merely interpolated, so an instability there could be missed."]}, "run_times": {"this_property": ["PBEsol single point, 2 runs (12 atoms, spin-polarised): 11 s (48 k-points) and 11 s (384 k-points) on 4 vCPUs.", "PBEsol relaxation (12 atoms, 160 k-points, spin-polarised, 6 steps): 7 s on 16 vCPUs (AMD EPYC).", "PBEsol DFPT electron–phonon coupling with its ground state and Boltzmann resistivity (12 atoms, 216 k-points, 8-point q-mesh, 4,096-point fine k- and q-mesh, spin-polarised): 17 min on 60 vCPUs (AMD EPYC).", "Together these used 17 vCPU-hours."]}}